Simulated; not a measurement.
{"formula": "Ta2FePt", "space_group": "P4/mmm", "property": "magnetic ordering temperature, exchange couplings and magnons", "method": {"name": "r²SCAN linear response, with a classical Monte Carlo", "program": "The DFT code and UppASD 6.0.2"}, "notes": ["The spins are turned slightly, with all the electrons free to relax, and the energy is mapped on E = −Σ J e·e over pairs of unit vectors, so a positive J favours parallel spins.", "The Curie–Weiss temperature is much rougher than an ordering temperature, and can have the wrong sign where couplings compete.", "A coupling's neighbours are the number of such pairs that an atom of its first site has, on average.", "The values leave out spin–orbit coupling.", "The remaining notes are on the crystal's structure and ground state.", "r²SCAN puts the magnetic metals Cr, Fe and Co too low in energy beside many of their compounds, so one that has been made can seem unstable, most of all where that element is among its competing phases.", "r²SCAN can give a metal moments that are too large, or that the real one lacks, and can choose the wrong order."], "caution": "Some of these results are doubtful; see the notes after them.", "structure": {"cell": {"a": 2.868, "c": 7.431}, "sites": [["Ta", "2g", 0, 0, 0.2256], ["Fe", "1c", 0.5, 0.5, 0], ["Pt", "1d", 0.5, 0.5, 0.5]], "relaxed_in": "r²SCAN", "starting_structure": "a calculated one from the Alexandria database"}, "values": {"neel_temperature_K": 291, "mean_field_temperature_K": 401, "curie_weiss_temperature_K": 201, "model_keeps_the_order": true, "magnon_bandwidth_meV": 312, "fastest_magnon_speed_km_per_s": 40, "mean_spins_with_what_they_induce_μB": {"Fe": 1.17}, "chief_couplings": [{"pair": "Fe–Fe", "distance_Å": 2.87, "neighbours": 4, "spins": "opposed", "J_meV": -15.0}, {"pair": "Fe–Fe", "distance_Å": 4.06, "neighbours": 4, "spins": "parallel", "J_meV": -4.5}, {"pair": "Fe–Fe", "distance_Å": 5.74, "neighbours": 4, "spins": "parallel", "J_meV": 15.0}, {"pair": "Fe–Fe", "distance_Å": 6.41, "neighbours": 8, "spins": "opposed", "J_meV": 1.1}, {"pair": "Fe–Fe", "distance_Å": 7.43, "neighbours": 2, "spins": "parallel", "J_meV": 9.6}, {"pair": "Fe–Fe", "distance_Å": 7.97, "neighbours": 8, "spins": "opposed", "J_meV": 1.1}, {"pair": "Fe–Fe", "distance_Å": 8.6, "neighbours": 4, "spins": "opposed", "J_meV": 2.6}]}, "ground_state": {"method": "r²SCAN", "program": "dft", "energy_above_hull_meV_per_atom": 111, "magnetic_order": "antiferromagnetic"}, "notes_on_the_results": {"notes": ["In this calculation it is a metal.", "All of one atom's couplings add up to: Fe +104 meV. In such a sum each counts as positive where it favours this order. The model fades them out between 12 and 24 Å, and each sum is of the faded ones, though the chief couplings are given whole. In the model, parallel spins lie 26 meV per spin above this order, with the structure held.", "In the model this order is stable against every small turn, so no spiral, canting or other order lies lower.", "Moments this small change their size as they turn, which the model leaves out, so the temperatures may be wrong by a factor of two or more. Couplings that oppose this order cancel 37% of those that favour it. The Monte Carlo's figure is sensitive to errors in that share.", "The magnons are from linear spin-wave theory without anisotropy. The higher magnons would be broadened by the electrons' spin flips. The model holds these small moments at a fixed size, so its magnons may be far off.", "The response is on a k-mesh of 864 points, with a smearing of 0.1 eV.", "A metal's distant couplings converge slowly. In our test on 142 metals of up to 16 atoms, by the force theorem, a k-mesh 1.5 times as fine, with the couplings faded out by 36 Å, changed the mean-field temperature by a median 1%. It changed those stiffnesses and magnon speeds that we would give as values by a median 3%, and one in ten by over 14%, and it reversed the order's stability against small turns in 9 of the metals."]}, "run_times": {"this_property": ["r²SCAN single point (8 atoms, 128 k-points, spin-polarised, light settings): 13 s on 4 vCPUs (Intel Xeon).", "r²SCAN single point with exchange couplings (8 atoms, 864 k-points, spin-polarised): 8.0 min on 8 vCPUs (Intel Xeon).", "UppASD, classical Heisenberg Monte Carlo temperature scan with the model's ground state and spin waves (2 spins and 938 couplings per cell, supercells of some thousands of spins): 6.5 min on 2 vCPUs (AMD EPYC).", "Together these used 78 vCPU-minutes."]}}